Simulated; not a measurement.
{"formula": "Ba5ZnAl5", "space_group": "P-6m2", "property": "relaxed structure and formation energy", "method": {"name": "r²SCAN", "program": "dft", "known_error": "On alloys and other crystals with few anions or none in our tests, it missed measured formation enthalpies by 0.05 eV per atom and volumes by 1.5% on average. Its competing phases and elements may have used any of our builds. Put on one zero, their energies agreed within 0.13 meV per atom in nine of ten, but about one magnetic run in fifty ended in another state."}, "notes": ["A learned potential took the relaxation's first steps, and DFT finished it. No distortion of lower symmetry was looked for, except any that an order of spins or orbitals brings, so the crystal may be unstable against one.", "The hull is built from a list of measured and predicted phases of these elements, in the same method. Most of those were relaxed by a learned potential and then loosely by DFT, which in a few left the potential's cell as it was.", "The states at the Fermi level are averaged over about 0.1 eV.", "A label such as Ba1 counts that element's sites, in the structure's order.", "The formation energy is relative to bcc Ba, hcp Zn and fcc Al.", "Our list of phases has no other structure of this formula, so none was compared.", "r²SCAN can give a metal moments that are too large, or that the real one lacks, and can choose the wrong order."], "caution": "Some of these results are doubtful; see the notes after them.", "structure": {"cell": {"a": 6.044, "c": 11.343}, "sites": [["Ba", "1a", 0, 0, 0], ["Ba", "2h", "1/3", "2/3", 0.3288], ["Ba", "2i", "2/3", "1/3", 0.2129], ["Zn", "1c", "1/3", "2/3", 0], ["Al", "2g", 0, 0, 0.323], ["Al", "3k", 0.8239, 0.1761, 0.5]], "relaxed_in": "r²SCAN", "before_relaxation": {"source": "a calculated one, made by putting other elements into a structure from the Materials Project or the Crystallography Open Database and relaxing it with the learned potential PET-OMat", "space_group": "P-6m2", "cell": {"a": 6.071, "c": 11.298}, "sites": [["Ba", "1a", 0, 0, 0], ["Ba", "2h", "1/3", "2/3", 0.3292], ["Ba", "2i", "2/3", "1/3", 0.2099], ["Zn", "1c", "1/3", "2/3", 0], ["Al", "2g", 0, 0, 0.321], ["Al", "3k", 0.8234, 0.1766, 0.5]]}}, "values": {"formation_energy_eV_per_atom": -0.26, "energy_above_hull_meV_per_atom": 14, "cohesive_energy_eV_per_atom": 2.95, "band_gap_eV": 0.0, "states_at_fermi_level_per_eV_per_atom": 0.51, "unenhanced_sommerfeld_coefficient_mJ_per_K2_per_mol_of_atoms": 1.2, "density_g_per_cm3": 4.1, "volume_Å3_per_atom": 32.62, "magnetic_order": "antiferromagnetic", "kind_of_order_is_decided_in_this_method": true, "net_moment_μB_per_formula_unit": 0.0, "dimensions_of_bonding": 3, "is_polar": false, "nearest_neighbours_Å": {"Al–Al": 2.73, "Ba–Al": 3.49, "Ba–Zn": 3.49}, "neighbours": {"Ba1": "3 Zn at 3.49 Å, 2 Al at 3.66 Å and 6 Ba at 4.24 Å", "Ba2": "9 Al (3 at 3.49 and 6 at 3.59 Å), 4 Ba (3 at 3.73 and 1 at 3.88 Å) and 1 Zn at 3.73 Å", "Ba3": "6 Al (3 at 3.65 and 3 at 3.71 Å), 6 Ba (3 at 3.73 and 3 at 4.24 Å) and 3 Zn at 4.24 Å", "Zn": "11 Ba (3 at 3.49, 2 at 3.73 and 6 at 4.24 Å)", "Al1": "3 Al at 2.73 Å and 7 Ba (3 at 3.49, 1 at 3.66 and 3 at 3.71 Å)", "Al2": "6 Al (2 at 2.73, 2 at 2.85 and 2 at 3.19 Å) and 6 Ba (4 at 3.59 and 2 at 3.65 Å) [icosahedron]"}, "lowest_mixture_of_other_formulas": [{"formula": "Ba4Al5", "space_group": "P6_3/mmc", "share_of_atoms": 0.818, "formation_energy_eV_per_atom": -0.292, "structure_is_from": "the Materials Project"}, {"formula": "Ba2Zn3", "space_group": "Immm", "share_of_atoms": 0.114, "formation_energy_eV_per_atom": -0.215, "structure_is_from": "Alexandria"}, {"formula": "Ba2Zn", "space_group": "I4/mmm", "share_of_atoms": 0.068, "formation_energy_eV_per_atom": -0.149, "structure_is_from": "the Materials Project"}], "energy_above_that_mixture_meV_per_atom": 14}, "notes_on_the_results": {"notes": ["In its magnetic order, a distortion shifts atoms by up to 0.01 Å, which is averaged out in the structure that is given."]}, "run_times": {"relaxation_and_ground_state": ["The learned potential PET-MAD, first guess at the structure, which DFT may not use (11 atoms): 12 s on 4 vCPUs (AMD EPYC).", "r²SCAN single point, 3 runs (11 atoms): from 15 s (144 k-points, light settings) to 61 s (144 k-points, spin-polarised, light settings) on 4 vCPUs (AMD EPYC), summing to 1.7 min.", "r²SCAN single point, 8 runs (spin-polarised): from 20 s (22 atoms, 72 k-points, light settings) to 56 s (22 atoms, 135 k-points) on 16 vCPUs (AMD EPYC), summing to 4.0 min.", "r²SCAN relaxation, 4 runs (spin-polarised): from 34 s (11 atoms, 320 k-points, 4 steps) to 57 s (22 atoms, 72 k-points, 4 steps) on 16 vCPUs (AMD EPYC), summing to 2.7 min.", "r²SCAN single point with band energies (22 atoms, 135 k-points, bands at 77 k-points, spin-polarised): 2.3 min on 16 vCPUs (AMD EPYC).", "Together these used 2.5 vCPU-hours."]}}